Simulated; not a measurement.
{"formula": "RbCuPuTe3", "space_group": "Cmcm", "property": "effective masses", "method": {"name": "r²SCAN+rVV10 without spin–orbit coupling or phonons, as the bare bands' conductivity masses, averaged over each edge's carriers at 300 K", "program": "The DFT code and BoltzTraP2 26.3.1", "known_error": "We have no test on magnets or on bands as narrow as its electrons', whose masses depend strongly on the functional, and whose real carriers often hop as small polarons."}, "notes": ["A carrier's mass is the harmonic mean over directions.", "The distance to the next band is the least at one k-point, among the states within 0.1 eV of the edge.", "The moments are held in their order, which a real crystal may have lost at 300 K. Another order, even of nearly the same energy, can halve or double a heavy mass.", "Values are capped at 50 mₑ. A heavier mass is only rough, and the interpolation's noise can make it far too light.", "In reality an actinide's 5f bands are much changed by spin–orbit coupling and by correlation, which are left out, so the figures for any edge that is made of them are only a rough guide.", "The remaining notes are on the crystal's structure and ground state.", "A partly filled 5f shell has several states in r²SCAN, and a calculation can end in one that is up to 0.1 eV per atom above the lowest, with another gap and another ranking of the magnetic orders.", "The ground state's band edges weren't searched for again with spin–orbit coupling, so its gap with that may be too wide. The ground state's two gaps alone don't show whether spin–orbit coupling has inverted the bands.", "r²SCAN+rVV10 can choose the wrong magnetic order, or give one to a crystal that really has none."], "caution": "Some of these results are doubtful; see the notes after them.", "structure": {"cell": {"a": 4.383, "b": 15.784, "c": 11.393}, "sites": [["Rb", "4c", 0, 0.2549, 0.25], ["Cu", "4c", 0, 0.5338, 0.25], ["Pu", "4a", 0, 0, 0], ["Te", "4c", 0, 0.9369, 0.25], ["Te", "8f", 0, 0.3729, 0.5619]], "relaxed_in": "r²SCAN+rVV10", "starting_structure": "a calculated one from the Open Quantum Materials Database"}, "values": {"electron_mass_mₑ": 6.8, "electron_masses_by_direction_mₑ": {"along a": 3.5, "along c": 6.5, "along b": "over 50"}, "electron_density_of_states_mass_mₑ": 11, "effective_density_of_conduction_states_at_300_K_per_cm3": 9.1e+20, "distance_to_the_next_conduction_band_of_its_spin_eV": 0.0, "hole_mass_mₑ": 2.1, "hole_masses_by_direction_mₑ": {"along c": 1.3, "along a": 1.6, "along b": "over 50"}, "hole_density_of_states_mass_mₑ": 4.8, "effective_density_of_valence_states_at_300_K_per_cm3": 2.6e+20, "distance_to_the_next_valence_band_of_its_spin_eV": 0.0}, "ground_state": {"method": "r²SCAN+rVV10", "program": "dft", "energy_above_hull_meV_per_atom": 0, "magnetic_order": "antiferromagnetic"}, "notes_on_the_results": {"notes": ["Electrons: 3.52 mₑ along a, 6.45 along c and over 1800 along b, with a harmonic mean of 6.82. Their density-of-states mass, with all bands and valleys, is 11.0 mₑ. At the edge's own wavevector, the next band of its spin lies 0.01 eV higher. Among the states within 0.1 eV of the edge, that vertical distance falls to zero.", "Holes: 1.28 mₑ along c, 1.61 along a and 180 along b, with a harmonic mean of 2.13. Their density-of-states mass, with all bands and valleys, is 4.76 mₑ. At the edge's own wavevector, the next band of its spin lies 0.01 eV lower. Among the states within 0.1 eV of the edge, that vertical distance falls to zero.", "HSE06 leaves no gap, so the real crystal may be a semimetal without these band edges.", "The magnetic cell is twice as large as the crystal's primitive cell. That folds the bands, so the next band can be the same one, brought from another wavevector.", "The remaining notes are on the crystal's structure and ground state.", "The ground state's moments on plutonium are the spins alone, without the orbital moments that spin–orbit coupling brings. The real moments on plutonium, and their order, may be quite different, or they may vanish.", "In r²SCAN+rVV10, a gap as narrow as this crystal's is often half the real one, or less."]}, "run_times": {"this_property": ["r²SCAN+rVV10 single point with band energies, 9 runs (24 atoms, 60 k-points, spin-polarised): from 9.7 min (bands at 22 k-points) to 25 min (bands at 160 k-points) on 32 vCPUs (Intel Xeon), summing to 2.4 h.", "BoltzTraP2, band interpolation and Boltzmann transport (24 atoms, 32 bands, 620 irreducible k-points): 12 s on 4 vCPUs (AMD EPYC).", "Together these used 78 vCPU-hours."]}}